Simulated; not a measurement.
{"formula": "NbWPd6", "space_group": "Pmm2", "property": "relaxed structure and formation energy", "method": {"name": "r²SCAN", "program": "dft", "known_error": "On alloys and other crystals with few anions or none in our tests, it missed measured formation enthalpies by 0.05 eV per atom and volumes by 1.5% on average. Its competing phases and elements may have used any of our builds. Put on one zero, their energies agreed within 0.13 meV per atom in nine of ten, but about one magnetic run in fifty ended in another state."}, "notes": ["A learned potential took the relaxation's first steps, and DFT finished it. No distortion of lower symmetry was looked for, except any that an order of spins or orbitals brings, so the crystal may be unstable against one.", "The values with spin–orbit coupling rest on a further run, with no atom moved. All the others leave it out.", "The hull is built from a list of measured and predicted phases of these elements, in the same method. Most of those were relaxed by a learned potential and then loosely by DFT, which in a few left the potential's cell as it was.", "In our tests the cohesive energies of 22 transition metals missed by 0.4 eV per atom on average, and a compound carries its elements' errors in proportion.", "The states at the Fermi level are averaged over about 0.1 eV.", "A label such as Pd1 counts that element's sites, in the structure's order.", "The formation energy is relative to bcc Nb, bcc W and fcc Pd (ferromagnetic in r²SCAN, unlike the real metal; the moments lower that metal by about 10 meV per Pd atom).", "Our list of phases has no other structure of this formula, so none was compared."], "values": {"formation_energy_eV_per_atom": -0.23, "energy_above_hull_meV_per_atom": 61, "cohesive_energy_eV_per_atom": 5.1, "band_gap_eV": 0.0, "states_at_fermi_level_per_eV_per_atom": 0.58, "unenhanced_sommerfeld_coefficient_mJ_per_K2_per_mol_of_atoms": 1.38, "density_g_per_cm3": 12.63, "volume_Å3_per_atom": 15.04, "magnetic_order": "none", "formation_energy_with_spin_orbit_eV_per_atom": -0.226, "band_gap_with_spin_orbit_eV": 0.0, "states_at_fermi_level_with_spin_orbit_per_eV_per_atom": 0.57, "dimensions_of_bonding": 3, "is_polar": true, "nearest_neighbours_Å": {"Pd–Pd": 2.69, "Nb–Pd": 2.72, "W–Pd": 2.72}, "neighbours": {"Nb": "12 Pd at 2.72 to 2.81 Å [anticuboctahedron]", "W": "12 Pd at 2.72 to 2.80 Å [anticuboctahedron]", "Pd1": "8 Pd (2 at 2.71, 4 at 2.80 and 2 at 2.82 Å), 2 W at 2.72 Å and 2 Nb at 2.72 Å [anticuboctahedron]", "Pd2": "2 W at 2.72 Å, 2 Nb at 2.74 Å and 8 Pd (2 at 2.77 and 6 at 2.80 Å) [anticuboctahedron]", "Pd3": "8 Pd at 2.69 to 2.82 Å, 2 Nb at 2.76 and 2.81 Å and 2 W at 2.79 Å [anticuboctahedron]", "Pd4": "8 Pd at 2.69 to 2.80 Å, 2 W at 2.74 and 2.80 Å and 2 Nb at 2.81 Å [anticuboctahedron]"}, "shortest_distances_of_other_pairs_Å": {"Nb–W": 3.86}, "lowest_mixture_of_other_formulas": [{"formula": "NbPd5", "space_group": "Cmmm", "share_of_atoms": 0.5, "formation_energy_eV_per_atom": -0.357, "structure_is_from": "Alexandria"}, {"formula": "NbPd8", "space_group": "I4/mmm", "share_of_atoms": 0.375, "formation_energy_eV_per_atom": -0.299, "structure_is_from": "OQMD"}, {"formula": "W", "share_of_atoms": 0.125}], "energy_above_that_mixture_meV_per_atom": 61}, "structure": {"cell": {"a": 4.563, "b": 5.448, "c": 4.839}, "sites": [["Nb", "1a", 0, 0, 0], ["W", "1d", 0.5, 0.5, 0.3129], ["Pd", "1b", 0, 0.5, 0.0077], ["Pd", "1c", 0.5, 0, 0.3152], ["Pd", "2g", 0, 0.2531, 0.4947], ["Pd", "2h", 0.5, 0.2529, 0.8192]], "relaxed_in": "r²SCAN", "before_relaxation": {"source": "a calculated one from the Open Quantum Materials Database", "space_group": "Pmm2", "cell": {"a": 4.569, "b": 5.471, "c": 4.848}, "sites": [["Nb", "1a", 0, 0, 0], ["W", "1d", 0.5, 0.5, 0.3159], ["Pd", "1b", 0, 0.5, 0.0077], ["Pd", "1c", 0.5, 0, 0.318], ["Pd", "2g", 0, 0.2532, 0.4949], ["Pd", "2h", 0.5, 0.2528, 0.8216]]}}, "notes_on_the_results": {"notes": ["No lower state came from starting with parallel or opposed spins."]}, "run_times": {"relaxation_and_ground_state": ["The learned potential PET-MAD, first guess at the structure, which DFT may not use (8 atoms): 13 s on 4 vCPUs (AMD EPYC).", "r²SCAN single point, 6 runs (8 atoms): from 12 s (256 k-points, light settings) to 29 s (700 k-points) on 4 vCPUs (AMD EPYC), summing to 2.1 min.", "r²SCAN single point, 5 runs (16 atoms, 128 k-points, spin-polarised, light settings): 16 to 20 s each on 16 vCPUs (AMD EPYC), summing to 90 s.", "r²SCAN relaxation, 2 runs (8 atoms): 9 s (300 k-points, 5 steps) and 20 s (700 k-points, 4 steps) on 16 vCPUs (AMD EPYC).", "r²SCAN single point with band energies (8 atoms, 360 k-points, bands at 308 k-points): 16 s on 16 vCPUs (AMD EPYC).", "r²SCAN single point with density of states (8 atoms, 192 k-points, 1,536-point k-mesh for the density of states): 16 s on 16 vCPUs (AMD EPYC).", "r²SCAN+SOC single point with density of states (8 atoms, 192 k-points, 1,536-point k-mesh for the density of states): 37 s on 16 vCPUs (AMD EPYC).", "Together these used 59 vCPU-minutes."]}}